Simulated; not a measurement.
{"formula": "Rb2In2Sb2O", "space_group": "C2/m", "property": "Mössbauer parameters", "of": {"nucleus": "121Sb"}, "method": {"name": "r²SCAN+rVV10", "program": "dft", "known_error": "In our tests its isomer shifts missed 16 measured ones by 0.5 mm/s on average, and its quadrupole couplings missed 83 measured ones of various elements, three of them Sb's, by 10% in the median."}, "notes": ["The parameters are for atoms at rest. Velocities are for the γ ray of 37.13 keV. The coupling is eQVzz, for the ground level's tabulated quadrupole moment Q of −543 mb (Stone, IAEA, INDC(NDS)-0833, 2021).", "The isomer shift is against InSb, from the density at the nucleus by a straight line that is fitted to the measured shifts of 16 sites. In our tests that line put InSb itself at +0.47 mm/s, and not at zero. How well it ranks similar crystals hasn't been tested.", "Spin–orbit coupling is left out, which can move the gradients at and beside In and Sb. In our tests it moved some heavy elements' by next to nothing, and Bi's in Bi₂Se₃ by over half.", "The remaining notes are on the crystal's structure and ground state.", "The gap of an oxide of Zn, Cd, In or tetravalent Sn in r²SCAN+rVV10 is often half the real one.", "With spin–orbit coupling a gap in r²SCAN+rVV10 is usually too narrow, so it needn't be nearer the real one than the gap without."], "structure": {"cell": {"a": 13.444, "b": 4.54, "c": 8.191, "beta": 121.15}, "sites": [["Rb", "4i", 0.4557, 0, 0.7126], ["In", "4i", 0.1727, 0, 0.0678], ["Sb", "4i", 0.1909, 0, 0.7254], ["O", "2a", 0, 0, 0]], "relaxed_in": "r²SCAN+rVV10", "starting_structure": "a calculated one from the Alexandria database"}, "values": {"sites": {"Sb": {"isomer_shift_mm_per_s": -0.16, "quadrupole_coupling_mm_per_s": 3.45, "Vzz_1e21_V_per_m2": -7.88, "asymmetry": 0.77, "Vzz_axis": "at 60° to its shortest bond (to In)"}}}, "ground_state": {"method": "r²SCAN+rVV10", "program": "dft", "energy_above_hull_meV_per_atom": 26, "magnetic_order": "none"}, "notes_on_the_results": {"notes": ["By Löwdin's projections, Sb's valence shell holds 1.62 s and 3.86 p electrons, of which the p orbital along the axis of Vzz holds 1.37 electrons, and the two across it 1.24 each on average. These counts move charge from anions to cations, so they compare only between sites with like neighbours, and to about 0.03 electron. In our tests an imbalance of under 0.2 electron followed the gradient poorly. In a few test crystals an s electron was worth about −19 mm/s of shift, and a p electron +1."]}, "run_times": {"this_property": ["r²SCAN+rVV10 single point with electric field gradients (7 atoms, 192 k-points): 39 s on 4 vCPUs (Intel Xeon).", "r²SCAN+rVV10 single point (7 atoms, 192 k-points): 42 s on 4 vCPUs (Intel Xeon).", "Together these used 5.4 vCPU-minutes."]}}